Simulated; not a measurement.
{"formula": "KAsSe2", "space_group": "Cc", "property": "relaxed structure and ground state", "method": {"name": "PBEsol", "program": "VASP 6.6.1", "in_general": "The crystal is relaxed with density functional theory in VASP, a plane-wave PAW code, using PBEsol, a GGA functional, with spin. DFT starts from a learned potential's guess (PET-MAD or PET-OMat) where that lies near the starting structure, and from the starting structure too where the guess goes far. A few collinear magnetic orders are tried wherever a moment survives, and the relaxation keeps the starting symmetry unless such an order lowers it. All this is at 0 K, for perfectly ordered crystals, without zero-point energy, spin–orbit coupling, a Hubbard U or long-range dispersion forces. VASP gives the energies, forces and stresses, and our own optimiser moves the atoms and the cell, with the stress corrected for the finite cutoff.", "caveats": ["It is sometimes given in P1, a subgroup of this structure's Cc."]}, "values": {"volume_Å3_per_atom": 30.63, "density_g_per_cm3": 3.69, "formation_energy_eV_per_atom": -0.577, "band_gap_eV": 1.46, "least_direct_gap_eV": 1.57, "magnetic_order": "none"}, "structure": {"cell": {"a": 7.741, "b": 10.571, "c": 12.571, "beta": 107.68}, "sites": [["K", "4a", 0, 0.0173, 0], ["K", "4a", 0.0658, 0.2761, 0.7674], ["As", "4a", 0.0128, 0.4273, 0.4502], ["As", "4a", 0.0693, 0.3452, 0.1802], ["Se", "4a", 0.3043, 0.4913, 0.2078], ["Se", "4a", 0.3438, 0.2223, 0.0097], ["Se", "4a", 0.3449, 0.0447, 0.7496], ["Se", "4a", 0.3829, 0.1286, 0.4839]], "relaxed_in": "PBEsol", "starting_structure": "a calculated one from the Materials Project", "before_relaxation": {"space_group": "Cc", "cell": {"a": 7.836, "b": 10.796, "c": 12.763, "beta": 107.81}, "sites": [["K", "4a", 0, 0.014, 0], ["K", "4a", 0.0596, 0.2744, 0.7615], ["As", "4a", 0.0119, 0.4261, 0.4442], ["As", "4a", 0.0746, 0.3511, 0.1783], ["Se", "4a", 0.3071, 0.4932, 0.2112], ["Se", "4a", 0.3431, 0.2189, 0.0012], ["Se", "4a", 0.3488, 0.0459, 0.7471], ["Se", "4a", 0.3921, 0.1241, 0.4842]]}}, "measured": ["Measured at an unlisted temperature: a = 7.750 Å, b = 10.576 Å, c = 12.627 Å and β = 107.87° (Sheldrick and Häusler, Zeitschrift für anorganische und allgemeine Chemie 561, 139, 1988; COD 1540955). The relaxed volume is 0.5% smaller. In the measured cell, the relaxed fractional coordinates put every atom within 0.08 Å of its measured place."], "notes_on_the_results": {"notes": ["Relaxed KAsSe₂: space group Cc, 16 atoms in the primitive cell, 30.63 Å³ per atom, 3.69 g/cm³", "Neighbours: K1 has 7 Se at 3.36 to 3.84 Å and 2 As at 3.68 and 4.09 Å [1 more As at 4.24 Å]. K2 has 7 Se at 3.17 to 3.57 Å and 2 As at 3.88 and 3.98 Å [3 more As at 4.13 to 4.20 Å]. As1 has 3 Se (1 at 2.32, 1 at 2.44 and 1 at 2.48 Å) and 1 K at 3.68 Å. As2 has 3 Se (1 at 2.33, 1 at 2.46 and 1 at 2.47 Å) and 3 K (1 at 3.88, 1 at 4.09 and 1 at 4.15 Å). Se1 and Se2 have 1 As at 2.32 to 2.33 Å and 4 K at 3.17 to 3.52 Å. Se3 and Se4 have 2 As at 2.44 to 2.48 Å (95 to 97° apart) and 3 K at 3.29 to 3.84 Å.", "Formation energy: −0.577 eV per atom, from bcc K (space group Im-3m), grey As (space group R-3m) and trigonal Se (space group P3_121).", "Magnetism: no moments survive from a start with parallel spins.", "Band gap (PBEsol): 1.46 eV, indirect, from a point near k = (0, 0.32, 0) to a point near k = (0.03, 1, −0.28). The least direct gap is 1.57 eV, at a point near k = (0, 1, 0.28). Here k is in the reciprocal axes of the conventional cell."]}, "run_times": {"this_calculation": ["The learned potential PET-MAD, first guess at the structure, which DFT may not use (16 atoms): 12 s on 4 vCPUs (Intel Xeon).", "VASP, PBEsol single point, 2 runs (16 atoms): 46 s (45 k-points) and 73 s (12 k-points, spin-polarised, light settings) on 32 vCPUs (AMD EPYC).", "The learned potential PET-OMat, finite-difference Hessian to precondition DFT's relaxation (16 atoms): 15 s on 4 vCPUs (Intel Xeon).", "VASP, PBEsol relaxation (16 atoms, 12 k-points, 4 steps): 77 s on 32 vCPUs (AMD EPYC).", "VASP, PBEsol single point with band energies (16 atoms, 24 k-points, bands at 156 k-points): 8.9 min on 32 vCPUs (Intel Xeon).", "Together these used 6.5 vCPU-hours."]}}